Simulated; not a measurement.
{"formula": "GaAl2P3", "space_group": "Cc", "property": "Seebeck coefficient against doping and temperature", "of": {"carriers": "electrons"}, "method": {"name": "Boltzmann equation at a constant relaxation time, on r²SCAN's bands with spin–orbit coupling", "program": "The DFT code and BoltzTraP2 26.3.1"}, "notes": ["BoltzTraP2 interpolated the bands from 569 k-points that symmetry leaves distinct, and misses further points near the edges by about 1 meV.", "Each mass is that of one parabolic band with as many electrons and the same conductivity or Seebeck coefficient.", "The values without an axis are for grains of all orientations side by side. In so low a symmetry the axes are the conductivity's principal ones, which are found anew at each doping and temperature.", "While one sign of carrier conducts, the coefficient depends on how the relaxation time changes with energy, and not on its length. The second set of values has scattering in proportion to the density of states, which in doped crystals missed measurements by more, nearly always falling short, and sometimes had the wrong sign.", "The highest power factor is sought among the dopings of 10¹⁷ to 10²¹ per cm³ that give the coefficient the carriers' own sign, and leave the Fermi level within 0.5 eV of the gap.", "Doping only moves the Fermi level in the static crystal's bands, which is crude at 10²¹ per cm³. Phonon drag and polarons are left out, and whether the crystal can be so doped or so heated isn't calculated.", "The remaining notes are on the crystal's structure and ground state.", "The gap in r²SCAN is typically 20 to 30% too narrow, by our tests."], "caution": "Some of these results are doubtful; see the notes after them.", "structure": {"cell": {"a": 6.702, "b": 11.606, "c": 6.701, "beta": 109.48}, "sites": [["Ga", "4a", 0, 0.083, 0], ["Al", "4a", 0.0002, 0.2499, 0.5001], ["Al", "4a", 0.4996, 0.0834, 0.5], ["P", "4a", 0.3749, 0.4168, 0.1252], ["P", "4a", 0.3752, 0.2503, 0.6251], ["P", "4a", 0.3749, 0.0834, 0.125]], "relaxed_in": "r²SCAN", "starting_structure": "a calculated one from the Alexandria database"}, "values": {"net_doping_per_cm3": [1e+18, 1e+19, 1e+20, 1e+21], "seebeck_coefficient_microvolt_per_K": {"300 K": [-476, -282, -113, -33], "600 K": [-572, -375, -189, -65], "900 K": [-632, -434, -243, -96]}, "seebeck_coefficient_with_scattering_by_density_of_states_microvolt_per_K": {"300 K": [-421, -230, -74, -15], "600 K": [-513, -316, -135, -30], "900 K": [-567, -370, -181, -47]}, "seebeck_coefficient_by_axis_microvolt_per_K": {"best conducting": {"300 K": [-477, -283, -113, -37], "600 K": [-574, -377, -191, -69], "900 K": [-635, -437, -247, -101]}, "second": {"300 K": [-475, -280, -112, -34], "600 K": [-570, -373, -187, -67], "900 K": [-627, -429, -238, -96]}, "third": {"300 K": [-477, -282, -113, -27], "600 K": [-572, -375, -190, -59], "900 K": [-633, -436, -245, -91]}}, "conductivity_over_relaxation_time_1e18_per_ohm_m_s": {"300 K": [0.078, 0.77, 7.4, 58], "600 K": [0.072, 0.72, 6.9, 57], "900 K": [0.067, 0.67, 6.5, 55]}, "conductivity_over_relaxation_time_by_axis_1e18_per_ohm_m_s": {"best conducting": {"300 K": [0.08, 0.8, 7.7, 64], "600 K": [0.075, 0.75, 7.3, 63], "900 K": [0.071, 0.71, 6.9, 61]}, "second": {"300 K": [0.079, 0.78, 7.4, 56], "600 K": [0.072, 0.72, 6.9, 55], "900 K": [0.066, 0.66, 6.4, 54]}, "third": {"300 K": [0.074, 0.74, 7.0, 53], "600 K": [0.069, 0.69, 6.6, 52], "900 K": [0.064, 0.64, 6.3, 51]}}, "undoped_seebeck_coefficient_microvolt_per_K": {"900 K": -215}, "undoped_seebeck_coefficient_with_scattering_by_density_of_states_microvolt_per_K": {"900 K": -672}, "undoped_seebeck_coefficient_by_axis_microvolt_per_K": {"best conducting": {"900 K": -240}, "second": {"900 K": -216}, "third": {"900 K": -186}}, "undoped_conductivity_over_relaxation_time_1e18_per_ohm_m_s": {"900 K": 9.9e-05}, "undoped_conductivity_over_relaxation_time_by_axis_1e18_per_ohm_m_s": {"best conducting": {"900 K": 0.0001}, "second": {"900 K": 9.7e-05}, "third": {"900 K": 9.6e-05}}, "undoped_carriers_of_each_sign_per_cm3": {"900 K": 890000000000000.0}, "fermi_level_above_the_conduction_band_bottom_eV": {"300 K": [-0.08, -0.01, 0.08, 0.34], "600 K": [-0.21, -0.09, 0.05, 0.33], "900 K": [-0.37, -0.19, 0.0, 0.31]}, "conductivity_mass_in_electron_masses": {"300 K": [0.36, 0.36, 0.38, 0.49], "600 K": [0.39, 0.39, 0.41, 0.5], "900 K": [0.42, 0.42, 0.43, 0.51]}, "seebeck_mass_in_electron_masses": {"300 K": [0.88, 0.88, 0.9, 1.1], "600 K": [0.92, 0.92, 0.94, 1.1], "900 K": [0.97, 0.98, 0.99, 1.1]}, "highest_power_factor_over_relaxation_time_1e10_W_per_m_K2_s": {"300 K": 9.5, "600 K": 28, "900 K": 52}, "doping_at_that_power_factor_per_cm3": {"300 K": 7e+19, "600 K": 3e+20, "900 K": 6e+20}, "seebeck_coefficient_at_that_power_factor_microvolt_per_K": {"300 K": -136, "600 K": -122, "900 K": -121}, "gap_of_these_bands_eV": 1.9}, "ground_state": {"method": "r²SCAN", "program": "dft", "energy_above_hull_meV_per_atom": 3, "magnetic_order": "none"}, "notes_on_the_results": {"notes": ["The bands have a gap of 1.90 eV, against a gap of 1.92 eV without spin–orbit coupling.", "Within 0.3 eV of their bottom, the conduction bands have minima at the zone-boundary point k = (0, 1, 0) (one valley) and at the zone-boundary point k = (0.5, 0.5, −0.5) (2 valleys). Here k is in the reciprocal axes of the conventional cell. Valleys with a barrier of under 15 meV between them count as one.", "The undoped values hang on the gap, and the coefficient above all on the assumption that electrons and holes have the same relaxation time. At 900 K they hold only for a perfect crystal, since a real one's defects can outnumber so few carriers. At 900 K the coefficient can be tens of μV/K off, since the sums count no state over 18 kT from the Fermi level. At 300 and 600 K the gap is too wide for the sums to give them."], "on_the_method": {"known_error": "In our only tests with gaps over 1 eV in r²SCAN, on three oxides and TiCoSb, whose gaps reach 2.2 eV, it fell short of all 14 measured coefficients, typically by a third."}}, "run_times": {"this_property": ["r²SCAN+SOC single point with band energies, 3 runs (12 atoms, 36 k-points): from 21 s (bands at 55 k-points) to 76 s (bands at 290 k-points) on 16 vCPUs (AMD EPYC), summing to 2.9 min.", "BoltzTraP2, band interpolation and Boltzmann transport (12 atoms, 20 bands, 569 irreducible k-points): 10 s on 4 vCPUs (AMD EPYC).", "BoltzTraP2, band interpolation and search for valleys (12 atoms, 20 bands, 569 irreducible k-points): 5 s on 4 vCPUs (AMD EPYC).", "Together these used 47 vCPU-minutes."]}}